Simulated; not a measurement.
{"formula": "MgTi2O5", "space_group": "Cmc2_1", "property": "infrared spectrum", "method": {"name": "r²SCAN, from the harmonic vibrations at Γ and the Born charges", "program": "dft", "known_error": "In our tests of r²SCAN on 200 measured infrared and Raman lines of 41 crystals, half of the frequencies were within 1.6% and nine in ten within 7%, soft ones worst, but no intensity was compared with a measurement."}, "notes": ["By symmetry, the optical modes are 8A2, seen in Raman spectra alone; and 15A1 + 7B1 + 15B2, seen in both Raman and infrared spectra.", "Only a few kinds of bond are examined in naming a mode's motion, so it may also stretch others.", "The lines are at their harmonic, transverse frequencies. Stability away from Γ wasn't calculated. Intensities are areas, averaged over directions and for a mole of the formula as it's written. A relative one has the largest as 100, and is null where symmetry forbids the line. Brackets give the direction of the field that is absorbed. Only the main shares of the kinetic energy are given.", "The remaining notes are on the crystal's structure and ground state.", "In a wide-gap oxide of Ti, V, Nb, Ta, Mo or W, the gap in r²SCAN is typically 0 to 15% below the measured edge of absorption, by our tests."], "structure": {"cell": {"a": 3.742, "b": 9.848, "c": 9.85}, "sites": [["Mg", "4a", 0, 0.1438, 0], ["Ti", "4a", 0, 0.1348, 0.3787], ["Ti", "4a", 0, 0.1852, 0.6824], ["O", "4a", 0, 0.043, 0.8141], ["O", "4a", 0, 0.0482, 0.5527], ["O", "4a", 0, 0.2539, 0.1974], ["O", "4a", 0, 0.2935, 0.5129], ["O", "4a", 0, 0.3186, 0.8549]], "relaxed_in": "r²SCAN", "starting_structure": "a calculated one from the Materials Project"}, "values": {"infrared_active_lines": 37, "strongest_line_cm-1": 430, "its_intensity_km_per_mol": 3231, "total_intensity_km_per_mol": 12748, "highest_polar_longitudinal_frequency_cm-1": 888, "lines": [{"frequency_cm-1": 121, "symmetry": "A1 (∥ c)", "relative_intensity": 3, "raman_active": true, "kinetic_energy": "Ti 84%, O 16%"}, {"frequency_cm-1": 134, "symmetry": "A2", "relative_intensity": null, "raman_active": true, "kinetic_energy": "Ti 57%, O 39%"}, {"frequency_cm-1": 137, "symmetry": "A2", "relative_intensity": null, "raman_active": true, "kinetic_energy": "Ti 75%, O 24%"}, {"frequency_cm-1": 138, "symmetry": "A1 (∥ c)", "relative_intensity": 20, "raman_active": true, "kinetic_energy": "O 73%, Ti 16%"}, {"frequency_cm-1": 142, "symmetry": "B1 (∥ a)", "relative_intensity": 1, "raman_active": true, "kinetic_energy": "O 95%"}, {"frequency_cm-1": 182, "symmetry": "B1 (∥ a)", "relative_intensity": 0, "raman_active": true, "kinetic_energy": "Ti 98%"}, {"frequency_cm-1": 198, "symmetry": "B2 (∥ b)", "relative_intensity": 0, "raman_active": true, "kinetic_energy": "Ti 51%, O 33%, Mg 16%"}, {"frequency_cm-1": 212, "symmetry": "A2", "relative_intensity": null, "raman_active": true, "kinetic_energy": "O 68%, Mg 20%"}, {"frequency_cm-1": 218, "symmetry": "A1 (∥ c)", "relative_intensity": 42, "raman_active": true, "kinetic_energy": "O 46%, Ti 36%, Mg 17%"}, {"frequency_cm-1": 240, "symmetry": "B2 (∥ b)", "relative_intensity": 0, "raman_active": true, "kinetic_energy": "Ti 36%, O 33%, Mg 30%"}, {"frequency_cm-1": 245, "symmetry": "A2", "relative_intensity": null, "raman_active": true, "kinetic_energy": "O 64%, Ti 32%"}, {"frequency_cm-1": 253, "symmetry": "B2 (∥ b)", "relative_intensity": 5, "raman_active": true, "kinetic_energy": "O 56%, Ti 23%, Mg 21%"}, {"frequency_cm-1": 255, "symmetry": "B1 (∥ a)", "relative_intensity": 30, "raman_active": true, "kinetic_energy": "Ti 43%, Mg 33%, O 25%"}, {"frequency_cm-1": 257, "symmetry": "A1 (∥ c)", "relative_intensity": 15, "raman_active": true, "kinetic_energy": "Mg 50%, Ti 38%"}, {"frequency_cm-1": 260, "symmetry": "B2 (∥ b)", "relative_intensity": 0, "raman_active": true, "kinetic_energy": "O 58%, Ti 32%"}, {"frequency_cm-1": 269, "symmetry": "A2", "relative_intensity": null, "raman_active": true, "kinetic_energy": "O 43%, Mg 41%, Ti 16%"}, {"frequency_cm-1": 284, "symmetry": "B1 (∥ a)", "relative_intensity": 3, "raman_active": true, "kinetic_energy": "O 86%"}, {"frequency_cm-1": 303, "symmetry": "A1 (∥ c)", "relative_intensity": 33, "raman_active": true, "kinetic_energy": "O 68%, Mg 19%", "motion": "stretches Ti–O"}, {"frequency_cm-1": 313, "symmetry": "A1 (∥ c)", "relative_intensity": 4, "raman_active": true, "kinetic_energy": "O 73%, Mg 24%", "motion": "stretches Mg–O"}, {"frequency_cm-1": 335, "symmetry": "B2 (∥ b)", "relative_intensity": 20, "raman_active": true, "kinetic_energy": "O 75%, Mg 23%", "motion": "stretches Mg–O"}, {"frequency_cm-1": 356, "symmetry": "B2 (∥ b)", "relative_intensity": 3, "raman_active": true, "kinetic_energy": "Ti 49%, O 30%, Mg 22%"}, {"frequency_cm-1": 368, "symmetry": "A1 (∥ c)", "relative_intensity": 12, "raman_active": true, "kinetic_energy": "O 85%", "motion": "stretches Ti–O"}, {"frequency_cm-1": 386, "symmetry": "A1 (∥ c)", "relative_intensity": 0, "raman_active": true, "kinetic_energy": "O 54%, Ti 39%", "motion": "stretches Ti–O"}, {"frequency_cm-1": 403, "symmetry": "B2 (∥ b)", "relative_intensity": 2, "raman_active": true, "kinetic_energy": "O 69%, Ti 17%"}, {"frequency_cm-1": 426, "symmetry": "B2 (∥ b)", "relative_intensity": 11, "raman_active": true, "kinetic_energy": "O 36%, Ti 36%, Mg 28%"}, {"frequency_cm-1": 430, "symmetry": "B1 (∥ a)", "relative_intensity": 100, "raman_active": true, "kinetic_energy": "O 75%, Mg 19%", "motion": "stretches Ti–O"}, {"frequency_cm-1": 432, "symmetry": "A2", "relative_intensity": null, "raman_active": true, "kinetic_energy": "O 93%", "motion": "stretches Ti–O"}, {"frequency_cm-1": 445, "symmetry": "B2 (∥ b)", "relative_intensity": 24, "raman_active": true, "kinetic_energy": "O 83%"}, {"frequency_cm-1": 447, "symmetry": "A1 (∥ c)", "relative_intensity": 0, "raman_active": true, "kinetic_energy": "O 58%, Mg 33%", "motion": "stretches Mg–O"}, {"frequency_cm-1": 460, "symmetry": "B2 (∥ b)", "relative_intensity": 0, "raman_active": true, "kinetic_energy": "O 69%, Ti 26%"}, {"frequency_cm-1": 468, "symmetry": "A1 (∥ c)", "relative_intensity": 2, "raman_active": true, "kinetic_energy": "O 86%"}, {"frequency_cm-1": 490, "symmetry": "B2 (∥ b)", "relative_intensity": 15, "raman_active": true, "kinetic_energy": "O 88%", "motion": "stretches Ti–O"}, {"frequency_cm-1": 493, "symmetry": "A1 (∥ c)", "relative_intensity": 1, "raman_active": true, "kinetic_energy": "O 51%, Ti 31%, Mg 19%"}, {"frequency_cm-1": 523, "symmetry": "A1 (∥ c)", "relative_intensity": 9, "raman_active": true, "kinetic_energy": "O 84%"}, {"frequency_cm-1": 525, "symmetry": "A1 (∥ c)", "relative_intensity": 0, "raman_active": true, "kinetic_energy": "O 68%, Ti 32%", "motion": "stretches Ti–O"}, {"frequency_cm-1": 525, "symmetry": "B2 (∥ b)", "relative_intensity": 6, "raman_active": true, "kinetic_energy": "O 74%, Ti 25%", "motion": "stretches Ti–O"}, {"frequency_cm-1": 569, "symmetry": "A2", "relative_intensity": null, "raman_active": true, "kinetic_energy": "O 81%, Mg 18%", "motion": "stretches Ti–O and Mg–O"}, {"frequency_cm-1": 601, "symmetry": "B1 (∥ a)", "relative_intensity": 0, "raman_active": true, "kinetic_energy": "O 99%", "motion": "stretches Ti–O"}, {"frequency_cm-1": 643, "symmetry": "B1 (∥ a)", "relative_intensity": 0, "raman_active": true, "kinetic_energy": "O 79%, Mg 21%", "motion": "stretches Mg–O"}, {"frequency_cm-1": 661, "symmetry": "A2", "relative_intensity": null, "raman_active": true, "kinetic_energy": "O 88%", "motion": "stretches Mg–O"}, {"frequency_cm-1": 682, "symmetry": "B2 (∥ b)", "relative_intensity": 6, "raman_active": true, "kinetic_energy": "O 87%", "motion": "stretches Ti–O"}, {"frequency_cm-1": 691, "symmetry": "A1 (∥ c)", "relative_intensity": 2, "raman_active": true, "kinetic_energy": "O 92%", "motion": "stretches Ti–O"}, {"frequency_cm-1": 754, "symmetry": "B2 (∥ b)", "relative_intensity": 20, "raman_active": true, "kinetic_energy": "O 86%", "motion": "stretches Ti–O"}, {"frequency_cm-1": 786, "symmetry": "A1 (∥ c)", "relative_intensity": 0, "raman_active": true, "kinetic_energy": "O 96%", "motion": "stretches Ti–O"}, {"frequency_cm-1": 806, "symmetry": "B2 (∥ b)", "relative_intensity": 0, "raman_active": true, "kinetic_energy": "O 83%", "motion": "stretches Ti–O"}]}, "ground_state": {"method": "r²SCAN", "program": "dft", "energy_above_hull_meV_per_atom": 23, "magnetic_order": "none"}, "notes_on_the_results": {"notes": ["The Born charges, as means over directions and each element's atoms, are 2.06 for Mg, 5.56 for Ti and −2.64 for O. A line's dipole needn't follow from the mean Born charges, since their principal values run from −5.90 to −0.90 for O.", "The remaining notes are on the crystal's structure and ground state.", "The crystal lies 23 meV per atom above another structure of this formula, one from the Materials Project in space group Cmcm."]}, "run_times": {"this_property": ["r²SCAN DFPT Γ-point phonons, permittivity and Born charges with their ground state (16 atoms, 48 k-points, further k-points of its own for the field's response): 31 s on 16 vCPUs (AMD EPYC)."]}}